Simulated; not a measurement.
{"formula": "AgCuIn2Se4", "space_group": "I-42m", "property": "phonon spectrum", "method": {"name": "harmonic phonons by finite displacements in r²SCAN+rVV10", "program": "The DFT code for the forces and phonopy 4.13 for the interpolation, with our own scripts for the force constants and sums", "known_error": "In our tests on crystals that r²SCAN makes metals without moments, the entropy at 298 K was typically 2% from the measured one and at worst 13% too low (13 crystals), the highest optical frequency at Γ, without any longitudinal shift, typically 4% and at worst 14% (14), and the zone's boundary wasn't tested."}, "notes": ["The force constants are from frozen waves at 4 distinct wavevectors, on a superlattice that is at least 11 Å across. The softest waves were calculated again with more k-points.", "The electrons are smeared by 0.15 eV, which weakens any anomaly that comes from the Fermi surface.", "The sums over the modes are given whether or not the crystal survives to each temperature, and leave out anharmonicity, thermal expansion and the electrons' part.", "The k-points can move a metal's low modes far: in our tests a denser mesh raised one by half in one metal, and made a large imaginary one real in another.", "An instability that the Fermi surface causes between the calculated wavevectors could be missed, as could a weak one to a uniform strain.", "The Debye temperature is that of a Debye spectrum with the same mean frequency, and can lie far from the usual one, which rests on the sound waves.", "The dispersion's lines are in the reciprocal axes of the conventional cell, and run from Γ up to the wave that doubles the primitive cell. A point with * is interpolated, which is least sure for the lowest branches, and can make a real mode imaginary.", "Wavevectors q are in the reciprocal axes of the conventional cell.", "The remaining notes are on the crystal's structure and ground state.", "r²SCAN+rVV10 puts Cu's and Ag's filled d levels too high, so such a compound's gap is typically 0.6 to 1.1 eV too narrow, and can close."], "caution": "Some of these results are doubtful; see the notes after them.", "structure": {"cell": {"a": 5.921, "c": 11.774}, "sites": [["Ag", "2a", 0, 0, 0], ["Cu", "2b", 0, 0, 0.5], ["In", "4d", 0, 0.5, 0.25], ["Se", "8i", 0.2338, 0.2338, 0.3825]], "relaxed_in": "r²SCAN+rVV10", "starting_structure": "a calculated one from the Alexandria database"}, "values": {"has_imaginary_modes": false, "highest_frequency_cm-1": 230, "optical_frequencies_at_gamma_cm-1": [36, 36, 40, 60, 71, 71, 126, 133, 133, 162, 171, 171, 178, 184, 191, 196, 196, 205, 205, 213, 215], "frequencies_at_zone_boundary_cm-1": {"q = (0, 0, 1)": [26, 33, 33, 43, 43, 49, 58, 58, 88, 99, 138, 138, 164, 176, 176, 176, 188, 196, 196, 196, 204, 204, 205, 230], "q = (1/2, 1/2, 0)": [28, 31, 34, 37, 38, 42, 61, 62, 110, 119, 122, 125, 165, 172, 174, 186, 187, 192, 194, 197, 204, 205, 209, 223], "q = (1/2, 0, 1/2)": [31, 38, 42, 46, 58, 59, 64, 68, 98, 102, 122, 126, 164, 166, 174, 186, 187, 188, 201, 201, 204, 206, 217, 217]}, "dispersion_cm-1": {"(ζ, 0, 0)": {"ζ = 0": [0, 0, 0, 36, 36, 40, 60, 71, 71, 126, 133, 133, 162, 171, 171, 178, 184, 191, 196, 196, 205, 205, 213, 215], "ζ = 1/4*": [23, 27, 41, 42, 49, 50, 56, 68, 71, 123, 127, 131, 164, 169, 174, 181, 183, 189, 199, 200, 204, 209, 210, 215], "ζ = 1/2*": [30, 40, 42, 47, 57, 60, 65, 67, 92, 111, 115, 128, 165, 165, 175, 185, 186, 189, 202, 202, 204, 206, 215, 218], "ζ = 3/4*": [29, 37, 39, 51, 52, 52, 59, 62, 93, 103, 125, 134, 163, 169, 176, 179, 188, 194, 200, 200, 203, 205, 213, 223], "ζ = 1": [26, 33, 33, 43, 43, 49, 58, 58, 88, 99, 138, 138, 164, 176, 176, 176, 188, 196, 196, 196, 204, 204, 205, 230]}, "(ζ, ζ, 0)": {"ζ = 0": [0, 0, 0, 36, 36, 40, 60, 71, 71, 126, 133, 133, 162, 171, 171, 178, 184, 191, 196, 196, 205, 205, 213, 215], "ζ = 1/8*": [18, 18, 34, 37, 42, 46, 58, 69, 70, 125, 130, 132, 163, 170, 173, 181, 181, 190, 197, 200, 204, 207, 212, 215], "ζ = 1/4*": [29, 34, 37, 39, 51, 52, 64, 66, 73, 121, 125, 132, 164, 170, 174, 182, 185, 188, 197, 202, 204, 208, 211, 215], "ζ = 3/8*": [32, 33, 38, 40, 44, 49, 55, 64, 97, 119, 122, 130, 165, 171, 174, 184, 187, 188, 196, 202, 204, 205, 207, 221], "ζ = 1/2": [28, 31, 34, 37, 38, 42, 61, 62, 110, 119, 122, 125, 165, 172, 174, 186, 187, 192, 194, 197, 204, 205, 209, 223]}, "(0, 0, ζ)": {"ζ = 0": [0, 0, 0, 36, 36, 40, 60, 71, 71, 126, 133, 133, 162, 171, 171, 178, 184, 191, 196, 196, 205, 205, 213, 215], "ζ = 1/4*": [12, 12, 25, 37, 37, 39, 59, 69, 69, 125, 134, 134, 163, 171, 171, 179, 179, 195, 196, 196, 204, 204, 214, 215], "ζ = 1/2*": [23, 23, 33, 40, 40, 52, 55, 65, 65, 120, 136, 136, 164, 173, 173, 176, 182, 196, 196, 197, 204, 204, 211, 222], "ζ = 3/4*": [28, 31, 31, 42, 42, 51, 60, 60, 73, 109, 138, 138, 164, 175, 175, 176, 186, 196, 196, 196, 204, 204, 207, 228], "ζ = 1": [26, 33, 33, 43, 43, 49, 58, 58, 88, 99, 138, 138, 164, 176, 176, 176, 188, 196, 196, 196, 204, 204, 205, 230]}}, "density_of_states": {"bin_width_cm-1": 20, "percent_of_modes": [0, 11, 16, 7, 2, 6, 8, 0, 13, 17, 19, 1]}, "mean_frequency_cm-1": 131, "mean_frequency_by_element_cm-1": {"Ag": 77, "Cu": 120, "In": 120, "Se": 152}, "debye_temperature_of_the_mean_frequency_K": 251, "widest_gap_cm-1": 24, "branch_groups": [{"branches": 12, "range_cm-1": [0, 138], "kinetic_energy_percent": {"In": 31, "Se": 31, "Ag": 22, "Cu": 16}}, {"branches": 12, "range_cm-1": [162, 230], "kinetic_energy_percent": {"Se": 69, "In": 19}}], "zero_point_energy_meV_per_atom": 24.3, "vibrational_free_energy_meV_per_atom": {"50 K": 23, "100 K": 16, "200 K": -11, "298 K": -49, "600 K": -209, "1000 K": -481}, "vibrational_entropy_J_per_K_mol_atoms": {"50 K": 8.0, "100 K": 17.9, "200 K": 32.4, "298 K": 41.7, "600 K": 58.8, "1000 K": 71.4}, "isochoric_heat_capacity_J_per_K_mol_atoms": {"50 K": 10.6, "100 K": 18.2, "200 K": 22.8, "298 K": 23.9, "600 K": 24.7, "1000 K": 24.9}, "isochoric_specific_heat_at_298_K_J_per_g_K": 0.267, "mean_on_site_force_constant_N_per_m": {"Ag": 54, "Cu": 66, "In": 130, "Se": 126}, "rms_displacement_along_one_axis_at_298_K_Å": {"Ag": 0.186, "Cu": 0.154, "In": 0.121, "Se": 0.123}, "rms_displacement_along_one_axis_at_0_K_Å": {"Ag": 0.056, "Cu": 0.056, "In": 0.043, "Se": 0.045}, "rms_displacement_by_axis_at_298_K_Å": {"Ag": {"c": 0.212, "perpendicular to c": 0.171}, "Cu": {"c": 0.153, "perpendicular to c": 0.154}, "In": {"c": 0.127, "perpendicular to c": 0.118}, "Se": {"c": 0.119, "perpendicular to c": 0.125}}}, "ground_state": {"method": "r²SCAN+rVV10", "program": "dft", "energy_above_hull_meV_per_atom": 6, "magnetic_order": "none"}, "notes_on_the_results": {"notes": ["The zone's boundary is listed only where a wave doubles the cell. The softest mode there has 60% of its kinetic energy on Ag, 24% on Se and 16% on Cu. Ag moves furthest.", "It's calculated as a metal, without LO–TO splitting, so if the real crystal has a gap, the top of each band of modes may be too low."]}, "run_times": {"this_property": ["r²SCAN+rVV10 single point (8 atoms, 576 k-points): 43 s on 4 vCPUs (AMD EPYC).", "r²SCAN+rVV10 single point, 39 runs: from 21 s (8 atoms, 1,024 k-points) to 3.3 min (16 atoms, 288 k-points) on 16 vCPUs, summing to 61 min.", "phonopy, phonon spectrum and thermal properties from given force constants (8 atoms): 2 s on 4 vCPUs (AMD EPYC).", "phonopy, phonon density of states from given force constants (8 atoms): 2 s on 4 vCPUs (AMD EPYC).", "phonopy, phonon dispersion from given force constants (8 atoms): 2 s on 4 vCPUs (AMD EPYC).", "Together these used 16 vCPU-hours."]}}